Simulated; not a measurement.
{"step": "SiCl3CH3* → CH3* + SiCl3*", "face": "δ-Ni₂Si(100)", "about": "Part of a network of reactions for the thermal atomic layer deposition of Ni2Si on itself. The slab was cut from the crystal at rev-vdW-DF2's lattice (a = 5.016, b = 3.715, c = 7.040 Å), and is 6.9 Å thick, with its lowest 44% of atoms held and Ni outermost. In rev-vdW-DF2 it had the lowest surface energy, by only 1 to 3%, of 57 endings of 9 low-index faces that aren't polar, each in its smallest cell, at chemical potentials midway between those of the film's equilibria with its two neighbouring solids. In rev-vdW-DF2's tests of this slab with Cl, CO and an adatom, a finer k-mesh than the energies' moved an energy of adsorption by up to 0.007 eV (0.5%), a wider cell (where the site was the same) by 0.009 eV (0.7%), and more held layers by 0.07 eV (5.0%), where the percentages are of those energies' mean size. The film is taken to be this form of the crystal, though it may grow in another, or be amorphous.", "method": "Plane-wave PAW DFT in our DFT code. rev-vdW-DF2 made the structures and vibrations, from starts that learned potentials proposed, and r²SCAN+rVV10, optB88-vdW and RPBE are single points on those structures. optB88-vdW is close kin to rev-vdW-DF2, so their agreement shows little, and RPBE has no dispersion, so it binds large fragments too weakly. A star marks what is adsorbed. Each fragment is alone in its cell on a clean face, where a film that grows is crowded and rough. Energies are electronic, with no zero-point energy unless they say so. The slab is Ni48Si24, with its lowest 32 atoms held, in a cell of 1.05 nm² by 25 Å, with a dipole correction. Its k-mesh is 2×2 shifted for structures and 3×3 for energies, which are extrapolated from a Gaussian smearing of 0.2 eV. Each energy had a search for lower electronic states. rev-vdW-DF2's also tested for a magnet, and the other methods have spin only where it found one. Wavenumbers are with the slab held still, so by the reduced mass the stretch of a bond to one of its atoms is too low, by up to about half where that atom is much the lighter. Reactants and products are each at their lowest found, and apart, from runs that aren't among those timed here. For a metal complex that any cycle doses, a whole silane, H2, O2, O3 and N2O, that is only among the forms in which it lands from the gas. Free molecules and solids were relaxed in rev-vdW-DF2 too, in cells and meshes of their own, and each method has one cutoff for them and the slab. Atoms count as bonded within 1.22 times the sum of their covalent radii plus 0.1 Å, and hollows of different stacking aren't told apart.", "search": "The learned potential PET-MAD began 18 scans and 40 guesses with the bonds half made, and refined the lowest, which it also tried at 24 other places. Another learned potential climbed from 32 copies of the lowest tops. DFT tried 1 of the lowest paths, and a lower one may exist. Moves between sites and conformers are taken to be faster than the step. One calculator jumped between all these structures, which is the likely cause of any warning on its trajectory's energy.", "known_errors": ["Against 15 barriers of small molecules on Ru, Rh, Ir and NiAl, derived from measurements (three are those of functionals that match molecular beams, one of them RPBE), the mean absolute error was 0.41 eV (46% of the mean size) in rev-vdW-DF2, 0.50 (55%) in r²SCAN+rVV10, 0.35 (39%) in optB88-vdW and 0.16 (18%) in RPBE. On average rev-vdW-DF2 put the 7 from the gas 0.56 eV (77%) too low, the 5 splittings on the surface 0.29 eV (31%) too low and the 3 recombinations 0.28 eV (22%) too high. In rev-vdW-DF2, 29 differences between them of over 0.2 eV (0.87 on average) were 58% off, and 86% had the right sign. So rev-vdW-DF2 missed our pass mark (0.2 eV and 25%, with differences under 50% off and 85% right in sign). RPBE met it. Trends between faces are barely tested. No measured case had a halogen, a precursor or a large ligand, or was on Mo or a silicide.", "A random 162 steps were searched again on PET-MAD alone, about three times as hard and from another seed. In rev-vdW-DF2 its top was over 0.1 eV lower (about 14% of a typical barrier) in 24, and that much higher in 11. Only 10 of the lower ones were converged saddles that lead to the products, and those were at most 0.5 eV lower.", "As a test of the program alone, VASP made r²SCAN+rVV10 single points on the same structures for 1099 steps of smaller fragments without spin. Its barriers differed from our DFT code's by a mean 0.004 eV (0.6% of their mean size), and by at most 0.03."], "outcome": "The top is a saddle that was converged on DFT's forces, with a negative curvature along its mode. DFT relaxations from its two sides gave the structures before and after it. Those could stop at 0.05 eV/Å, so either may be a shelf and no true minimum.", "top_above_the_reactants_eV": {"rev-vdW-DF2": 0.78, "r²SCAN+rVV10": 0.86, "optB88-vdW": 0.86, "RPBE": 1.01, "range": "0.23 eV, 26% of their mean size (0.08 eV without RPBE)"}, "top_above_the_free_molecule_eV": {"rev-vdW-DF2": -0.27, "r²SCAN+rVV10": -0.39, "optB88-vdW": -0.23, "RPBE": 0.98, "range": "1.37 eV, 293% of their mean size (0.16 eV without RPBE)", "signs": "differ, but only by RPBE's"}, "reaction_energy_eV": {"rev-vdW-DF2": -0.26, "r²SCAN+rVV10": -0.29, "optB88-vdW": -0.18, "RPBE": -0.08, "range": "0.21 eV, 104% of their mean size (0.11 eV without RPBE)", "signs": "agree"}, "rates": {"about": "By transition-state theory, at kT/h over the highest in free energy of the top and the two sides, with no tunnelling, diffusion or count of equivalent paths. Where two fragments meet, a constant is per site, and is to be multiplied by both coverages. The adsorbate's atoms vibrate harmonically on a rigid slab, with imaginary modes and those under 50 cm⁻¹ raised to that, which understates the entropy of what is loosely bound.", "°C": [200, 300, 400], "forward": {"rev-vdW-DF2_zero_point_change_to_the_top_eV": -0.04, "rev-vdW-DF2_prefactor_over_the_top_at_300_°C_per_s": "1.1e+12", "log10_rate_constant_per_s": {"rev-vdW-DF2": [4.1, 5.5, 6.5], "r²SCAN+rVV10": [3.2, 4.8, 5.9], "optB88-vdW": [3.3, 4.8, 5.9], "RPBE": [1.7, 3.5, 4.8], "range": [2.4, 2.0, 1.7], "range_without_RPBE": [0.9, 0.7, 0.6]}}, "backward": {"rev-vdW-DF2_zero_point_change_to_the_top_eV": 0.0, "rev-vdW-DF2_prefactor_over_the_top_at_300_°C_per_s": "3.0e+12", "log10_rate_constant_per_s": {"rev-vdW-DF2": [1.4, 3.4, 4.7], "r²SCAN+rVV10": [0.2, 2.4, 3.9], "optB88-vdW": [1.3, 3.3, 4.7], "RPBE": [0.9, 2.9, 4.3], "range": [1.2, 1.0, 0.8], "range_without_RPBE": [1.2, 1.0, 0.8]}}, "from_the_gas": {"about": "Of an ideal gas that is trapped at every collision, and then either leaves or takes this step, on 15 sites a nm².", "collisions_per_site_and_s_at_10_Pa": [6600.0, 6000.0, 5500.0], "log10_chance_per_collision": {"rev-vdW-DF2": [-2.0, -2.4, -2.6], "r²SCAN+rVV10": [-0.8, -1.3, -1.7], "optB88-vdW": [-2.5, -2.7, -2.9], "RPBE": [-15.3, -13.3, -11.9], "range": [14.5, 12.0, 10.2], "range_without_RPBE": [1.7, 1.4, 1.2]}}}, "in_rev-vdW-DF2": {"apart": {"SiCl3CH3*": "Cl to 1 Ni (×2)", "CH3*": "C to 1 Ni and 1 Si; H to 1 Ni", "SiCl3*": "Si to 2 Ni; Cl to 1 Ni"}, "along_the_path": {"before": {"eV_against_the_top_on_the_structures_mesh": -0.48, "parting_C1–Si5_Å": 1.85, "bonded": "Cl to 1 Ni"}, "top": {"eV_against_the_top_on_the_structures_mesh": 0.0, "parting_C1–Si5_Å": 2.23, "bonded": "C to 1 Ni; Si to 1 Ni; Cl to 1 Ni (×2)"}, "after": {"eV_against_the_top_on_the_structures_mesh": -0.26, "parting_C1–Si5_Å": 3.01, "bonded": "C to 2 Ni; H to 1 Ni; Si to 1 Ni; Cl to 1 Ni (×2)"}}, "at_the_top": {"bonds_to_the_slab_Å": {"C1–Ni(s)": [2.11], "Si5–Ni(s)": [2.19], "Cl6–Ni(s)": [2.39], "Cl8–Ni(s)": [2.25]}, "own_bonds_Å": {"C1–H2": 1.1, "C1–H3": 1.1, "C1–H4": 1.1, "C1–Si5": 2.23, "Si5–Cl6": 2.16, "Si5–Cl7": 2.1, "Si5–Cl8": 2.23}, "bader_charge_e": -0.22, "bader_charges_e": {"C1": -0.38, "H2": 0.04, "H3": 0.05, "H4": 0.04, "Si5": 2.04, "Cl6": -0.66, "Cl7": -0.71, "Cl8": -0.63}, "work_function_eV": {"clean": 4.95, "with_it": 5.04}, "d_band_centre_of_the_bonded_atoms_when_clean_eV": -1.43, "largest_move_of_a_slab_atom_Å": 0.45, "wavenumbers_cm-1": "110i 45 48 74 91 127 140 174 219 267 273 283 312 375 407 498 624 758 1163 1371 1395 2913 2984 3050", "structure_Å": "C1 0.00 0.00 2.00; H2 -0.33 -0.83 2.64; H3 -0.83 0.29 1.35; H4 0.25 0.88 2.62; Si5 2.16 -0.54 2.12; Cl6 3.34 1.28 2.10; Cl7 1.89 -0.70 4.20; Cl8 3.60 -2.24 2.17; Ni(s) 1.06 -0.44 0.23; Ni(s) 2.88 1.43 -0.25; Ni(s) 3.81 -2.90 0.03"}}, "notes": ["SiCl3CH3* is taken as it lands from the gas, with no full bond from its Si to the slab. A form with one may be much lower, and may be the one in which it lands on another face."], "run_times": ["a search for a fragment's poses with the learned potential PET-MAD (80 atoms): 733 s on 16 vCPUs (Intel Xeon).", "a search for a step's saddles with the learned potential PET-MAD (80 atoms): 3,753 s on 16 vCPUs (Intel Xeon).", "rev-vdW-DF2 search for a saddle and its ends in our DFT code, with the learned potential PET-MAD choosing the steps (80 atoms): 1,761 s on 16 vCPUs (Intel Xeon).", "rev-vdW-DF2 relaxation of a slab in our DFT code (72 atoms): 23 s on 16 vCPUs (AMD EPYC).", "rev-vdW-DF2 single point on a slab in our DFT code, with a search for lower electronic states, 3 runs (72 to 80 atoms): 17 to 254 s each on 16 vCPUs (AMD EPYC).", "r²SCAN+rVV10 single point on a slab in our DFT code, with a search for lower electronic states, 2 runs (72 to 80 atoms): 100 to 182 s each on 16 vCPUs (AMD EPYC).", "optB88-vdW single point on a slab in our DFT code, with a search for lower electronic states, 2 runs (72 to 80 atoms): 37 to 54 s each on 16 vCPUs (AMD EPYC).", "RPBE single point on a slab in our DFT code, with a search for lower electronic states, 2 runs (72 to 80 atoms): 30 to 51 s each on 16 vCPUs (AMD EPYC).", "searches for saddles and their ends with a learned potential, and not DFT (80 atoms): 9 s on one shared H100.", "rev-vdW-DF2 force constants of an adsorbate by finite differences in our DFT code, 2 runs (80 atoms): 387 to 931 s each on 16 vCPUs (AMD EPYC)."]}